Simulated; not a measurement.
{"formula": "LaAg4Ga2", "space_group": "Cmmm", "property": "relaxed structure and formation energy", "method": {"name": "r²SCAN", "program": "dft", "known_error": "On alloys and other crystals with few anions or none in our tests, it missed measured formation enthalpies by 0.05 eV per atom and volumes by 1.5% on average. Its competing phases and elements may have used any of our builds. Put on one zero, their energies agreed within 0.13 meV per atom in nine of ten, but about one magnetic run in fifty ended in another state."}, "notes": ["A learned potential took the relaxation's first steps, and DFT finished it. No distortion of lower symmetry was looked for, except any that an order of spins or orbitals brings, so the crystal may be unstable against one.", "The hull is built from a list of measured and predicted phases of these elements, in the same method. Most of those were relaxed by a learned potential and then loosely by DFT, which in a few left the potential's cell as it was.", "In our tests the cohesive energies of 22 transition metals missed by 0.4 eV per atom on average, and a compound carries its elements' errors in proportion.", "The states at the Fermi level are averaged over about 0.1 eV.", "A label such as Ag1 counts that element's sites, in the structure's order.", "The formation energy is relative to double hcp La, fcc Ag and α-Ga.", "Our list of phases has no other structure of this formula, so none was compared."], "values": {"formation_energy_eV_per_atom": -0.315, "energy_above_hull_meV_per_atom": 36, "cohesive_energy_eV_per_atom": 3.33, "band_gap_eV": 0.0, "states_at_fermi_level_per_eV_per_atom": 0.45, "unenhanced_sommerfeld_coefficient_mJ_per_K2_per_mol_of_atoms": 1.07, "density_g_per_cm3": 8.4, "volume_Å3_per_atom": 20.04, "magnetic_order": "none", "dimensions_of_bonding": 3, "is_polar": false, "nearest_neighbours_Å": {"Ga–Ga": 2.46, "Ag–Ga": 2.62, "La–Ga": 3.4}, "neighbours": {"La": "8 Ga at 3.40 Å and 8 Ag (4 at 3.41 and 4 at 3.44 Å)", "Ag1": "2 Ga at 2.62 Å (118° apart), 8 Ag (2 at 2.88, 2 at 2.89 and 4 at 3.17 Å) and 2 La at 3.41 Å [distorted cuboctahedron]", "Ag2": "2 Ga at 2.62 Å, 8 Ag (2 at 2.86, 2 at 2.88 and 4 at 3.17 Å) and 2 La at 3.44 Å [1 more Ga at 3.16 Å]", "Ga": "1 Ga at 2.46 Å, 4 Ag at 2.62 Å and 4 La at 3.40 Å [1 more Ag at 3.16 Å]"}, "lowest_mixture_of_other_formulas": [{"formula": "Ag", "share_of_atoms": 0.571}, {"formula": "LaGa2", "space_group": "P6/mmm", "share_of_atoms": 0.429, "formation_energy_eV_per_atom": -0.819, "structure_is_from": "the Materials Project"}], "energy_above_that_mixture_meV_per_atom": 36}, "structure": {"cell": {"a": 4.468, "b": 13.995, "c": 4.486}, "sites": [["La", "2a", 0, 0, 0], ["Ag", "4i", 0, 0.3155, 0], ["Ag", "4j", 0, 0.1861, 0.5], ["Ga", "4j", 0, 0.4123, 0.5]], "relaxed_in": "r²SCAN", "before_relaxation": {"source": "a calculated one from the Alexandria database", "space_group": "Cmmm", "cell": {"a": 4.448, "b": 14.42, "c": 4.468}, "sites": [["La", "2a", 0, 0, 0], ["Ag", "4i", 0, 0.3166, 0], ["Ag", "4j", 0, 0.1847, 0.5], ["Ga", "4j", 0, 0.4145, 0.5]]}}, "notes_on_the_results": {"notes": ["The relaxed crystal is itself among the listed phases, one from Alexandria.", "No lower state came from starting with parallel or opposed spins."]}, "run_times": {"relaxation_and_ground_state": ["The learned potential PET-MAD, first guess at the structure, which DFT may not use (7 atoms): 10 s on 4 vCPUs (AMD EPYC).", "r²SCAN single point, 10 runs: from 9 s (7 atoms, 216 k-points, light settings) to 30 s (14 atoms, 120 k-points, spin-polarised, light settings) on 4 vCPUs (AMD EPYC), summing to 2.7 min.", "r²SCAN single point, 2 runs (14 atoms, spin-polarised, light settings): 9 s (120 k-points) and 14 s (144 k-points) on 16 vCPUs (AMD EPYC).", "r²SCAN relaxation, 2 runs (7 atoms): 9 s (280 k-points, 5 steps) and 13 s (648 k-points, 4 steps) on 16 vCPUs (AMD EPYC).", "r²SCAN single point with band energies (7 atoms, 336 k-points, bands at 261 k-points): 8 s on 16 vCPUs (AMD EPYC).", "Together these used 26 vCPU-minutes."]}}